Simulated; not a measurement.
{"formula": "Mn3P2", "space_group": "P-4m2", "property": "band gap", "method": {"name": "HSE06, without phonons or spin–orbit coupling", "program": "dft", "known_error": "In our tests HSE06 closed several narrow gaps, of up to 0.3 eV, and an optical one of 0.75 eV. A zero can also be false where the real crystal has a lower symmetry."}, "notes": ["The run keeps the crystal's symmetry, so it could miss a gap that needs orbitals or charges to order.", "The remaining notes are on the crystal's structure and ground state.", "r²SCAN can give a metal moments that are too large, or that the real one lacks, and can choose the wrong order.", "r²SCAN's large moments on Mn made several metals' volumes over 5% too large in our tests."], "structure": {"cell": {"a": 3.477, "c": 6.208}, "sites": [["Mn", "1a", 0, 0, 0], ["Mn", "2g", 0, 0.5, 0.3489], ["P", "2g", 0, 0.5, 0.7358]], "relaxed_in": "r²SCAN", "starting_structure": "a calculated one from the Alexandria database"}, "values": {"band_gap_eV": 0.0}, "ground_state": {"method": "r²SCAN", "program": "dft", "energy_above_hull_meV_per_atom": 0, "band_gap_eV": 0.0, "magnetic_order": "antiferromagnetic"}, "run_times": {"this_property": ["HSE06 single point with band energies (10 atoms, 128 k-points, bands at 6 k-points, spin-polarised): 99 s on 16 vCPUs (Intel Xeon).", "HSE06 single point (10 atoms, 128 k-points, spin-polarised): 37 s on 16 vCPUs (Intel Xeon).", "Together these used 36 vCPU-minutes."]}}